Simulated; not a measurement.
{"property": "migration barrier, by several methods", "host": "SiC", "host_structure": "3C", "defect": "interstitial Be", "charge": 2, "unpaired_electrons": 0, "definition": "The highest point of the lowest path that was found on which the guest can travel without end in at least one direction, counted from the defect's lowest form (a form is a relaxed local minimum), at a fixed charge and spin. As for diffusion in equilibrium, the path needn't pass through that form, though a guest that starts there has to get out of it first. The guest may take a host atom's site while that atom stays beside it (within 3.3 Å for the lowest form, unless the path has a lower one, and about 4.7 Å on the way, or 0.3 Å more in the larger cell). It leaves out the energy to form the defect, and any trapping at others. That path is r²SCAN's, for travel in all three dimensions. Only this charge was tried. It needn't be the stable one at a given Fermi level.", "in_every_method": "The structures are r²SCAN's, in fixed supercells on the host's r²SCAN lattice, and the other methods' values are at those. A method shares the doubts of those that it builds on. There is no zero-point, thermal or spin–orbit term, and the two functionals have no added dispersion term. The values are for supercells with no spin polarisation, and a state with opposite moments on two parts of the defect can be lower. A charged cell has a uniform background, and no correction, which would nearly cancel in a barrier.", "check_against_measurements": "Only the two functionals were set against measurements of anything like this defect. The search can miss a lower form or path, which no later method would mend, and a measured barrier can include trapping or be along a harder direction.", "methods": [{"method": "r²SCAN", "program": "dft", "how": "Plane-wave PAW DFT, on the host's r²SCAN lattice, with the supercell fixed and all atoms free. Forms were relaxed from many starts and joined by climbing-image elastic bands, in r²SCAN at 420 eV, in 128 sites with one mean-value k-point. The search then went on from its low forms and hops in 250 sites with one mean-value k-point. In all it took 34 relaxations and 14 bands in r²SCAN. r²SCAN's barrier is from single points on the deciding structures, at 520 eV with 2×2×2 k-points. Those runs were made earlier, and aren't among the times below.", "known_error": "It missed 10 loosely measured barriers of interstitials, most in nitrides, by 0.43 eV on average (at worst 1.15 too low).", "barrier_eV": 2.61}, {"method": "HSE06", "program": "dft", "how": "r²SCAN's value, plus the change from r²SCAN to HSE06 in self-consistent single points, in 128 sites at 520 eV with one mean-value k-point.", "known_error": "With its own structures it did about as well as r²SCAN on those.", "barrier_eV": 2.63}, {"method": "RPA+ on r²SCAN's orbitals", "program": "dft", "how": "r²SCAN's value, plus the change from r²SCAN to exact exchange with random-phase correlation and a local short-range correction, evaluated once on r²SCAN's orbitals. That is for the whole cell of 128 sites at 500 eV, without the cores' correlation, at the one k-point (½, ½, 0).", "known_error": "It wasn't checked on this sort of defect, and was no nearer than r²SCAN to other guests' measured barriers. Another k-point moved its change by up to 0.24 eV in a test with a small gap, and by 0.03 or less in four others.", "barrier_eV": 2.62, "each_run_with_its_scf": ["22.8 minutes on 32 vCPUs, with 23 GiB", "19.8 minutes on 32 vCPUs, with 23 GiB"]}, {"method": "RPA+ on HSE06's orbitals", "program": "dft", "how": "HSE06's value, plus the change from HSE06 to exact exchange with random-phase correlation and a local short-range correction, evaluated once on HSE06's orbitals. That is for the whole cell of 128 sites at 500 eV, without the cores' correlation, at the one k-point (½, ½, 0).", "known_error": "It wasn't checked on this sort of defect, and was no nearer than r²SCAN to other guests' measured barriers. Other k-points moved its change by up to 0.05 eV in five hops in Si and Ge.", "barrier_eV": 2.62, "each_run_with_its_scf": ["28.2 minutes on 32 vCPUs, with 37 GiB", "25.1 minutes on 32 vCPUs, with 37 GiB"]}, {"method": "CCSD(T) embedded in RPA+", "program": "dft", "how": "The value in RPA+ on HSE06's orbitals, plus the change when coupled cluster with singles, doubles and perturbative triples replaces it for 56 electrons on and around 1 Be, 7 C and 7 Si, in the same cell and at the same k-point. It keeps about 8 to 11 virtual natural orbitals for each occupied one, with an MP2 correction for more. The rest of the crystal stays in RPA+.", "known_error": "It wasn't checked on this sort of defect, and was no nearer than r²SCAN to other guests' measured barriers. A larger region or more virtual orbitals moved it by up to 0.03 eV in five simple closed-shell hops.", "barrier_eV": 2.64, "each_run_with_its_scf_and_rpa": ["59.3 minutes on 32 vCPUs, with 41 GiB", "69.3 minutes on 32 vCPUs, with 41 GiB"]}], "warnings_in_those_runs": {"correlation_precision": "With these settings, the correlated method runs partly below double precision."}, "structures": {"about": "r²SCAN's places in the smaller cell, in Å, of the atoms near the change, at the minimum and then at the saddle, where like atoms are paired by nearness. The saddle needn't lie beside the minimum, so the arrows needn't show a single hop, and an atom's periodic image may be nearer to the guest than the place that is shown. A star marks CCSD(T)'s region.", "unit_cell_ang": [[4.356, 0.0, 0.0], [0.0, 4.356, 0.0], [0.0, 0.0, 4.356]], "supercell_ang": [[0.0, 8.713, 8.713], [8.713, 0.0, 8.713], [8.713, 8.713, 0.0]], "atoms": ["Be* 0.00 0.00 0.00 → 0.97 0.97 0.98", "C* -1.06 1.06 1.05 → -1.03 1.09 1.09", "C* 1.06 -1.06 1.05 → 1.09 -1.03 1.09", "C* 1.06 1.06 -1.06 → 1.09 1.09 -1.03", "C* -1.06 -1.06 -1.06 → -1.09 -1.09 -1.09", "Si* 0.00 0.00 2.29 → -0.10 -0.10 2.32", "Si* 2.29 0.00 -0.01 → 2.32 -0.10 -0.10", "Si* 0.00 2.29 -0.01 → -0.10 2.31 -0.10", "Si* 2.19 2.18 2.18 → 2.24 2.24 2.23", "C* 1.10 1.10 3.28 → 1.08 1.08 3.23", "C* 3.28 1.10 1.10 → 3.24 1.08 1.08", "C* 1.10 3.28 1.10 → 1.08 3.24 1.08", "Si* -2.29 0.00 -0.01 → -2.18 -0.01 -0.02", "Si* 0.00 -2.29 -0.01 → -0.01 -2.18 -0.02", "Si* 0.00 0.00 -2.29 → -0.01 -0.01 -2.18"]}, "run_times": ["r²SCAN single point, in the DFT code, 2 runs (129 atoms): 11 s each on 16 vCPUs (AMD EPYC).", "HSE06 single point, in the DFT code, 2 runs (129 atoms): 34 to 43 s each on 16 vCPUs (AMD EPYC).", "RPA+ single point on r²SCAN's orbitals, in the DFT code, 2 runs (129 atoms): 1,187 to 1,370 s each on 32 vCPUs (AMD EPYC).", "RPA+ single point on HSE06's orbitals, in the DFT code, 2 runs (129 atoms): 1,509 to 1,696 s each on 32 vCPUs (AMD EPYC).", "CCSD(T) within RPA+ single point on HSE06's orbitals, in the DFT code, 2 runs (129 atoms): 3,558 to 4,162 s each on 32 vCPUs (AMD EPYC)."]}